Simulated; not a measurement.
{"material": "amorphous In₅₀Zn₃₀Si₁₃Al₇ oxide", "family": "amorphous oxide semiconductors", "design": {"base": "In", "second": "Si", "second_percent": 13, "third": "Zn", "third_percent": 30, "fourth": "Al", "fourth_percent": 7}, "nominal_atomic_percent": {"Al": 2.9, "In": 20.7, "O": 58.59, "Si": 5.38, "Zn": 12.42}, "method": "The learned potential PET-MAD-S 1.6 cooled 6 melts of about 102 atoms (starting temperature 2800 to 3300 K) at 61 to 73 K/ps, with its pressure corrected to DFT's, to 45% of their starting temperature, and then to 300 K in a few ps. r²SCAN+rVV10 then relaxed each glass's atoms and volume at 0 K. Springs kept the hot anions from pairing. So fast a quench leaves more disorder than a real glass has, and the composition may really crystallise or unmix. VASP then calculated the cells in r²SCAN+rVV10 at one k-point, without spin. A cell counts as relaxed if no force is over 0.15 eV/Å. A learned potential proposes how the ions follow a strain or a field, and directions in which it slides are pinned. That can leave one cell's modulus a fifth too high. The moduli are Voigt's averages, an upper bound. Neighbours are counted within 1.32 times the cation's usual distance to its three nearest anions, and their means are over the cations. The mean bond length averages each kind of bond's median. The formation energy is from the elements' crystals and molecules, whose runs had their own cutoff and k-meshes, with no correction. The electrons' responses are plain r²SCAN's. ε∞ is from our DFT code, by perturbation theory on a 3×3×3 mesh, with the cells as VASP had relaxed them. The ions' part of κ is VASP's, with Born charges from a finite field at one k-point. The spectrum is VASP's, of independent electrons on a 3×3×3 mesh, with the empty bands raised by HSE06's shift. Tauc's line is fitted where α is 30,000 to 200,000 per cm, and no gap is given where it ends well below the cells' lowest transitions. The index is at 633 nm, from our DFT code's ε∞, with that spectrum's dispersion.", "check_against_measurements": {"summary": "Against measurements on dense films and bulk glasses of oxides and oxynitrides, this method's mean error, and its root-mean-square error in a change, were: density 1% low and 5% (45 cases); Young's modulus 18% low and 21% (29 cases); index 1% high and 3% (34 cases); dielectric constant κ 3% low and 37% (76 cases); Tauc gap 13% low and 23% (31 cases, and 1 with no value). Over amorphous materials of all sorts, they were 1% high and 2% for 50 bond lengths, and 1% high and 13% for 53 coordination numbers. No formation energy or thermal conductivity was compared. Those cases had ε∞ from VASP's finite field at one k-point, so the index and κ with our DFT code's ε∞ haven't been compared with measurements.", "properties": {"density": {"bar": "met", "least_change_taken_as_resolved": "12%"}, "Young's modulus": {"bar": "missed, with an error in a change of 21% (23% among films), against a bar of 11% and 64% for predicting no change", "least_change_taken_as_resolved": "26%"}, "refractive index": {"bar": "missed, with an error in a change of 4.1% among films, against a bar of 3.5% and 19% for predicting no change", "least_change_taken_as_resolved": "7%"}, "dielectric constant κ": {"bar": "missed, with an error in a change of 37% (45% among films), against a bar of 15% and 90% for predicting no change", "least_change_taken_as_resolved": "57%"}, "mean bond length": {"bar": "missed, with an error in a change of 2.7% among films, against a bar of 2% and 22% for predicting no change", "least_change_taken_as_resolved": "4%"}, "mean coordination number": {"bar": "missed, with an error in a change of 13% (15% among films), against a bar of 10% and 69% for predicting no change", "least_change_taken_as_resolved": "17%"}}}, "density_g_per_cm3": {"mean": 5.714, "standard_error": 0.038, "cells": 6}, "youngs_modulus_gpa": {"mean": 97.45, "standard_error": 3.912, "cells": 6}, "refractive_index": {"mean": 2.008, "standard_error": 0.01, "cells": 4}, "static_dielectric_constant": {"mean": 13.686, "standard_error": 0.959, "cells": 4}, "mean_coordination": {"mean": 4.897, "standard_error": 0.035, "cells": 6}, "mean_bond_length_angstrom": {"mean": 2.033, "standard_error": 0.004, "cells": 6}, "formation_energy_ev_per_atom": {"mean": -2.02, "standard_error": 0.011, "cells": 6}, "reuss_lower_bound_on_youngs_modulus_gpa": 85.097, "neighbours": {"Al": {"O": {"number": 4.722, "median_distance_angstrom": 1.818}}, "In": {"O": {"number": 5.556, "median_distance_angstrom": 2.153}}, "O": {"Al": {"number": 0.238, "median_distance_angstrom": 1.818}, "In": {"number": 1.961, "median_distance_angstrom": 2.153}, "Si": {"number": 0.37, "median_distance_angstrom": 1.635}, "Zn": {"number": 0.888, "median_distance_angstrom": 1.992}}, "Si": {"O": {"number": 4.0, "median_distance_angstrom": 1.635}}, "Zn": {"O": {"number": 4.227, "median_distance_angstrom": 1.992}}}, "notes_on_the_results": {"remarks": ["HSE06's highest filled and lowest empty levels at Γ, which may be a defect's, lie 2.67, 2.59, 2.73, 2.69 eV apart in the cells. It puts the six levels on each side of the gap 1.18 eV further apart, on average, than r²SCAN does.", "No Tauc gap is given, since the fitted line ends below the cells' lowest transitions.", "The cells' own indices are 1.994, 1.996, 2.039, 2.002, and those cells' mean density is 5.680 g/cm³."]}, "run_times": ["r²SCAN response to a field in our DFT code, 4 runs (101 to 102 atoms): 26 to 31 s each on one H100."]}